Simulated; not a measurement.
{"formula": "AgCu2PSe4", "space_group": "I-42m", "property": "point defect", "of": {"defect": "Cu vacancy"}, "method": {"name": "HSE06 supercell at one k-point, with the atoms held where r²SCAN left them after a search in PBEsol, and corrected for its size", "program": "VASP 6.6.1, with our DFT code for the band gap and the permittivities, and pydefect 0.10.1 for the correction", "known_error": "This sort of defect wasn't checked systematically, but donors' levels deeper than 0.1 eV were 0.3 eV from measured ones on average, and anion vacancies' 0.5 eV."}, "notes": ["A shallow level's depth isn't the hybrid's own, since the model takes its mass and permittivity from the study in r²SCAN.", "The remaining notes are on the crystal's structure and ground state.", "r²SCAN puts Cu's and Ag's filled d levels too high, so such a compound's gap is typically 0.6 to 1.1 eV too narrow, and can close."], "caution": "Some of these results are doubtful; see the notes after them.", "structure": {"cell": {"a": 5.788, "c": 10.389}, "sites": [["Ag", "2a", 0, 0, 0], ["Cu", "4d", 0, 0.5, 0.25], ["P", "2b", 0, 0, 0.5], ["Se", "8i", 0.2214, 0.2214, 0.3693]], "relaxed_in": "r²SCAN", "starting_structure": "a calculated one from the Alexandria database"}, "values": {"host_band_gap_eV": 1.25, "stable_charges": [0, -1], "transition_levels": [{"charges": "0/-1", "above_valence_band_eV": 0.04, "below_conduction_band_eV": 1.21, "kind": "shallow acceptor"}]}, "ground_state": {"method": "r²SCAN", "program": "our DFT code", "energy_above_hull_meV_per_atom": 0, "magnetic_order": "none"}, "notes_on_the_results": {"notes": ["Charges from +1 to −1 were calculated, in a supercell of 48 atoms whose images lie 10.5 Å apart. There, at one mean-value k-point, away from Γ, VASP relaxed six defect structures with PBEsol, and then, with r²SCAN, the best at each charge that the defect held. A relaxation stops, often at its first step in the second functional, once it is predicted to gain under 4 meV more in the first or 8 meV in the second, and that gain is counted. One that runs out of steps may have up to 50 meV left. The size correction (after Kumagai and Oba) uses a static permittivity of 12.1 to 12.3 by axis, from our DFT code's perturbation theory with r²SCAN. That functional gives this crystal a direct gap of only 0.53 eV, so the permittivity is a rough one, from a coarse k-mesh that avoids the points of high symmetry.", "VASP then ran HSE06 on two of the defect's structures and on the perfect cell, with the atoms held. Those are the states that were stable in r²SCAN or might become so, and the hybrid hasn't tested any other charge. The valence-band top is the perfect cell's highest level, moved by r²SCAN's step from its k-point to the true top, and the gap of 1.3 eV is HSE06's by our DFT code.", "As the Fermi level rises through the gap, the defect's charge goes from 0 to −1. (0/−1) is shallow: no deeper state of its hole was found, and a hydrogen-like model with a calculated band mass of 0.44 free-electron masses binds it by roughly 0.041 eV. No positive state was found to be stable in the gap.", "Counting from the valence-band top, the study from r²SCAN's energies, in the same gap, has (0/−1) shallow, about 0.041 eV from the valence-band top by a hydrogen-like model.", "At a charge of −1, its 4 nearest Se (at first 2.40 Å away) move about 0.15 Å inwards.", "In HSE06 some of the charge is in a band at a charge of 0, so that state is left out.", "These further numbers aren't settled. A state at a charge of 0 isn't counted, since some of the charge is in a band. If it is counted, then by HSE06's own states, at 0 and −1, (0/−1) lies 0.00 eV inside the valence band. The energy of so spread a hole depends on the cell. At its one k-point, the perfect crystal's highest filled level lies 0.25 eV below the valence-band top, and the hole gains up to 0.13 eV by exchange with itself."]}, "run_times": {"this_property": ["Our DFT code, r²SCAN single point (8 atoms, 75 k-points): 7 s on 4 vCPUs (AMD EPYC).", "Our DFT code, HSE06 single point with band energies (8 atoms, 5×5×5 k-mesh, bands at 4 k-points): 80 s on 16 vCPUs (AMD EPYC).", "Our DFT code, r²SCAN single point with band energies (8 atoms, 5×5×5 k-mesh, bands at 4 k-points): 10 s on 4 vCPUs (AMD EPYC).", "Our DFT code, r²SCAN DFPT permittivity and Born charges with their ground state (8 atoms, 75 k-points): 11 min on 4 vCPUs (AMD EPYC).", "Our DFT code, r²SCAN DFPT Γ-point phonons with their ground state (8 atoms, 75 k-points): 11 min on 16 vCPUs (AMD EPYC).", "pydefect, finite-size charge corrections, 6 runs: 2 to 3 s each on 4 vCPUs (AMD EPYC), summing to 13 s.", "Its runs, timed or not, include those on the perfect crystal, and the semilocal search for the defect's structures."]}}